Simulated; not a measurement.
{"formula": "Ti2TaZnC", "space_group": "P4/mmm", "property": "relaxed structure and formation energy", "method": {"name": "r²SCAN", "program": "dft", "known_error": "On alloys and other crystals with few anions or none in our tests, it missed measured formation enthalpies by 0.05 eV per atom and volumes by 1.5% on average. Its competing phases and elements may have used any of our builds. Put on one zero, their energies agreed within 0.13 meV per atom in nine of ten, but about one magnetic run in fifty ended in another state."}, "notes": ["A learned potential took the relaxation's first steps, and DFT finished it. No distortion of lower symmetry was looked for, except any that an order of spins or orbitals brings, so the crystal may be unstable against one.", "The values with spin–orbit coupling rest on a further run, with no atom moved. All the others leave it out.", "The hull is built from a list of measured and predicted phases of these elements, in the same method. Most of those were relaxed by a learned potential and then loosely by DFT, which in a few left the potential's cell as it was.", "In our tests the cohesive energies of 22 transition metals missed by 0.4 eV per atom on average, and a compound carries its elements' errors in proportion.", "The states at the Fermi level are averaged over about 0.1 eV.", "Our list of phases has no other structure of this formula, so none was compared."], "structure": {"cell": {"a": 4.14, "c": 4.252}, "sites": [["Ti", "2e", 0, 0.5, 0.5], ["Ta", "1a", 0, 0, 0], ["Zn", "1c", 0.5, 0.5, 0], ["C", "1b", 0, 0, 0.5]], "relaxed_in": "r²SCAN", "before_relaxation": {"source": "a calculated one from the Alexandria database", "space_group": "P4/mmm", "cell": {"a": 4.163, "c": 4.273}, "sites": [["Ti", "2e", 0, 0.5, 0.5], ["Ta", "1a", 0, 0, 0], ["Zn", "1c", 0.5, 0.5, 0], ["C", "1b", 0, 0, 0.5]]}}, "values": {"formation_energy_eV_per_atom": -0.426, "energy_above_hull_meV_per_atom": 122, "cohesive_energy_eV_per_atom": 5.71, "band_gap_eV": 0.0, "states_at_fermi_level_per_eV_per_atom": 0.67, "unenhanced_sommerfeld_coefficient_mJ_per_K2_per_mol_of_atoms": 1.58, "density_g_per_cm3": 8.07, "volume_Å3_per_atom": 14.58, "magnetic_order": "none", "formation_energy_with_spin_orbit_eV_per_atom": -0.426, "band_gap_with_spin_orbit_eV": 0.0, "states_at_fermi_level_with_spin_orbit_per_eV_per_atom": 0.68, "dimensions_of_bonding": 3, "is_polar": false, "nearest_neighbours_Å": {"Ti–C": 2.07, "Ta–C": 2.13, "Ta–Zn": 2.93}, "neighbours": {"Ti": "2 C at 2.07 Å (180° apart), 4 Ti at 2.93 Å, 4 Ta at 2.97 Å and 4 Zn at 2.97 Å", "Ta": "2 C at 2.13 Å (180° apart), 4 Zn at 2.93 Å and 8 Ti at 2.97 Å", "Zn": "4 Ta at 2.93 Å and 8 Ti at 2.97 Å [cuboctahedron]", "C": "4 Ti at 2.07 Å and 2 Ta at 2.13 Å [CTi₄Ta₂ octahedron]"}, "lowest_mixture_of_other_formulas": [{"formula": "Ti3ZnC", "space_group": "Cmcm", "share_of_atoms": 0.5, "formation_energy_eV_per_atom": -0.571, "structure_is_by_analogy": true}, {"formula": "Ta2C", "space_group": "P-3m1", "share_of_atoms": 0.3, "formation_energy_eV_per_atom": -0.698, "structure_is_from": "the Materials Project"}, {"formula": "TiZn", "space_group": "P4/mmm", "share_of_atoms": 0.2, "formation_energy_eV_per_atom": -0.263, "structure_is_by_analogy": true}], "energy_above_that_mixture_meV_per_atom": 122}, "notes_on_the_results": {"notes": ["The formation energy is relative to ω-Ti (lower in r²SCAN than its usual form), bcc Ta, hcp Zn and graphite.", "No lower state came from starting with parallel or opposed spins. The first, coarse run had moments, which died in the relaxation."]}, "run_times": {"relaxation_and_ground_state": ["The learned potential PET-MAD, first guess at the structure, which DFT may not use (5 atoms): 13 s on 4 vCPUs (Intel Xeon).", "r²SCAN single point, 11 runs: from 5 s (5 atoms, 432 k-points, light settings) to 20 s (10 atoms, 216 k-points, spin-polarised, light settings) on 4 vCPUs (AMD EPYC), summing to 2.0 min.", "r²SCAN relaxation, 2 runs (5 atoms, 500 k-points, spin-polarised, 5 steps): 16 to 17 s each on 4 vCPUs (AMD EPYC).", "r²SCAN single point with band energies (5 atoms, 588 k-points, bands at 270 k-points): 8 s on 4 vCPUs (AMD EPYC).", "r²SCAN single point with density of states (5 atoms, 250 k-points, 2,000-point k-mesh for the density of states): 12 s on 4 vCPUs (AMD EPYC).", "r²SCAN+SOC single point with density of states (5 atoms, 250 k-points, 2,000-point k-mesh for the density of states): 12 s on 16 vCPUs (AMD EPYC).", "Together these used 16 vCPU-minutes."]}}